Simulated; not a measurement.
{"formula": "AgCuZrTe3", "space_group": "C2/m", "property": "refractive index and optical absorption", "method": {"name": "r²SCAN+rVV10 by independent particles, moved to HSE06's gap, without excitons, local fields, phonons or spin–orbit coupling", "program": "dft", "known_error": "In our tests on 54 crystals with direct gaps over 1.2 eV, it missed the refractive index measured below the gap by 3% on average, while Abbe numbers were about a quarter too high, and absorption near the edge was often only half the measured."}, "notes": ["If p, d or f levels of Te form a band edge, spin–orbit coupling mixes them, which can brighten a weak or forbidden transition, though not one that parity forbids, and can shrink the spread between polarisations.", "The onsets share the error of HSE06's gap. In our tests on nine compounds of Cu with an early transition metal, HSE06 was usually too wide, by 0.3 eV on average, and in two such oxides of Ag it was within 0.25.", "Coordinates of k are in the reciprocal axes of the conventional cell.", "The remaining notes are on the crystal's structure and ground state.", "r²SCAN+rVV10 puts Cu's and Ag's filled d levels too high, so such a compound's gap is typically 0.6 to 1.1 eV too narrow, and can close.", "With spin–orbit coupling a gap in r²SCAN+rVV10 is usually too narrow, so it needn't be nearer the real one than the gap without."], "caution": "Some of these results are doubtful; see the notes after them.", "structure": {"cell": {"a": 20.537, "b": 4.095, "c": 7.612, "beta": 95.57}, "sites": [["Ag", "4i", 0.2038, 0, 0.4486], ["Cu", "4i", 0.4562, 0, 0.8586], ["Zr", "4i", 0.1453, 0, 0.0577], ["Te", "4i", 0.0716, 0, 0.3452], ["Te", "4i", 0.2542, 0, 0.7998], ["Te", "4i", 0.4149, 0, 0.1685]], "relaxed_in": "r²SCAN+rVV10", "starting_structure": "a calculated one, made by putting other elements into a structure from the Materials Project or the Crystallography Open Database and relaxing it with the learned potential PET-OMat"}, "values": {"refractive_index_at_long_wavelengths": 3.65, "electronic_permittivity": 13.3, "refractive_index_at_589_nm": 3.96, "refractive_index_at_589_nm_by_polarisation": {"nearly perpendicular to the ab plane": 3.72, "along b": 3.84, "at 5° from a": 4.3}, "birefringence_at_long_wavelengths": 0.356, "birefringence_at_589_nm": 0.579, "abbe_number": null, "onset_of_direct_absorption_at_1_per_μm_eV": 0.81, "onset_above_band_gap_eV": 0.13, "onset_of_direct_absorption_at_10_per_μm_eV": 1.52, "direct_absorption_at_589_nm_per_μm": 29, "efficiency_of_an_ideal_solar_cell_0.5_μm_thick_by_direct_absorption_percent": 20.1}, "ground_state": {"method": "r²SCAN+rVV10", "program": "dft", "energy_above_hull_meV_per_atom": 0, "magnetic_order": "none"}, "notes_on_the_results": {"notes": ["Every transition is moved up by 0.33 eV, which makes the least direct gap 0.81 eV, as in HSE06. The band gap in HSE06 is 0.69 eV, and without phonons nothing is absorbed between the two.", "The transition across r²SCAN+rVV10's least direct gap, at a point near k = (0.15, 0, 0.16), is weak: its Kane energy 2|p|²/m is 0.25 eV, as a mean over polarisations. The first transition at that point whose mean Kane energy is 1 eV or more lies 1.31 eV higher.", "Some polarisation reaches 1 per μm at 0.81 eV, and at 1.13 eV all of them do, a spread of 0.32 eV. The first polarisation lies along b and the last at 9° from c, 90° apart.", "Up to 8 eV, the mean ε₂, smoothed, has peaks of 13 at 2.9 eV and 9.4 at 5.0 eV.", "Light of 589 nm lies above the direct gap, so the index there is the real part of a complex one, which we haven't tested and which can change fast with the wavelength. The mean index doesn't rise from 656 nm to 486, where it is 4.26 and 3.45, so it has no Abbe number.", "Sunlight (AM1.5G) offers 61.0 mA/cm² above the band gap of 0.69 eV, of which a film 500 nm thick on a mirror, with no reflection at its front, absorbs 53.3 by direct transitions. With only the radiative loss of a perfect absorber with that gap, a film's efficiency would be 20.1%.", "Spin–orbit coupling, which is left out, narrows the least direct gap by 0.13 eV, and may move the onsets by as much."]}, "run_times": {"this_property": ["HSE06 single point with band energies (12 atoms, 64 k-points, bands at 4 k-points): 87 s on 16 vCPUs (Intel Xeon).", "HSE06 single point (12 atoms, 64 k-points): 1.9 min on 16 vCPUs (AMD EPYC 9R45).", "r²SCAN+rVV10 single point with independent-particle optics, 2 runs (12 atoms, 135 k-points): 24 s (1 k-point for the optics, 26 empty bands) and 9.3 min (68 empty bands) on 16 vCPUs (AMD EPYC).", "Together these used 3.5 vCPU-hours."]}}